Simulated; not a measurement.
{"property": "migration barrier, by several methods", "host": "ZnS", "host_structure": "zinc-blende", "defect": "interstitial Cu", "charge": 1, "unpaired_electrons": 0, "definition": "The highest point of the lowest path that was found on which the guest can travel without end in at least one direction, counted from the defect's lowest form (a form is a relaxed local minimum), at a fixed charge and spin. As for diffusion in equilibrium, the path needn't pass through that form, though a guest that starts there has to get out of it first. The guest may take a host atom's site while that atom stays beside it (within 3.3 Å for the lowest form, unless the path has a lower one, and about 4.7 Å on the way, or 0.3 Å more in the larger cell). It leaves out the energy to form the defect, and any trapping at others. That path is r²SCAN's, for travel in all three dimensions. A rough first look in r²SCAN tried the charges +2, +1 and 0, and set aside +2, for which it had no lowest form that held its carriers. This one was taken as the lowest of the rest over part of the gap. It needn't be the stable one at a given Fermi level.", "in_every_method": "The structures are r²SCAN's, in fixed supercells on the host's r²SCAN lattice, and the other methods' values are at those. A method shares the doubts of those that it builds on. There is no zero-point, thermal or spin–orbit term, and the two functionals have no added dispersion term. The values are for supercells with no spin polarisation, and a state with opposite moments on two parts of the defect can be lower. A charged cell has a uniform background, and no correction, which would nearly cancel in a barrier.", "check_against_measurements": "Only the two functionals were set against measurements of anything like this defect. The search can miss a lower form or path, which no later method would mend, and a measured barrier can include trapping or be along a harder direction.", "methods": [{"method": "r²SCAN", "program": "dft", "how": "Plane-wave PAW DFT, on the host's r²SCAN lattice, with the supercell fixed and all atoms free. Forms were relaxed from many starts and joined by climbing-image elastic bands, in r²SCAN at 420 eV, in 64 sites with 2×2×2 k-points. The search then went on from its low forms and hops in 216 sites with one mean-value k-point. In all it took 38 relaxations and 11 bands in r²SCAN. r²SCAN's barrier is from single points on the deciding structures, at 520 eV with 2×2×2 k-points. Those runs were made earlier, and aren't among the times below.", "known_error": "It missed 10 loosely measured barriers of interstitials, most in nitrides, by 0.43 eV on average (at worst 1.15 too low).", "barrier_eV": 0.49}, {"method": "HSE06", "program": "dft", "how": "r²SCAN's value, plus the change from r²SCAN to HSE06 in self-consistent single points, in 64 sites at 520 eV with 2×2×2 k-points.", "known_error": "With its own structures it did about as well as r²SCAN on those.", "barrier_eV": 0.48}, {"method": "RPA+ on r²SCAN's orbitals", "program": "dft", "how": "r²SCAN's value, plus the change from r²SCAN to exact exchange with random-phase correlation and a local short-range correction, evaluated once on r²SCAN's orbitals. That is for the whole cell of 64 sites at 500 eV, without the cores' correlation, at the one k-point (½, ½, 0).", "known_error": "It wasn't checked on this sort of defect, and was no nearer than r²SCAN to other guests' measured barriers. Another k-point moved its change by up to 0.24 eV in a test with a small gap, and by 0.03 or less in four others.", "barrier_eV": 0.46, "each_run_with_its_scf": ["16.0 minutes on 32 vCPUs, with 18 GiB", "16.4 minutes on 32 vCPUs, with 18 GiB"]}, {"method": "RPA+ on HSE06's orbitals", "program": "dft", "how": "HSE06's value, plus the change from HSE06 to exact exchange with random-phase correlation and a local short-range correction, evaluated once on HSE06's orbitals. That is for the whole cell of 64 sites at 500 eV, without the cores' correlation, at the one k-point (½, ½, 0).", "known_error": "It wasn't checked on this sort of defect, and was no nearer than r²SCAN to other guests' measured barriers. Other k-points moved its change by up to 0.05 eV in five hops in Si and Ge.", "barrier_eV": 0.47, "each_run_with_its_scf": ["20.1 minutes on 32 vCPUs, with 24 GiB", "20.7 minutes on 32 vCPUs, with 24 GiB"]}, {"method": "CCSD(T) embedded in RPA+", "program": "dft", "how": "The value in RPA+ on HSE06's orbitals, plus the change when coupled cluster with singles, doubles and perturbative triples replaces it for a region around the defect, in the same cell and at the same k-point. It keeps about 8 to 11 virtual natural orbitals for each occupied one, with an MP2 correction for more. The rest of the crystal stays in RPA+.", "known_error": "It wasn't checked on this sort of defect, and was no nearer than r²SCAN to other guests' measured barriers. A larger region or more virtual orbitals moved it by up to 0.03 eV in five simple closed-shell hops.", "why_null": "It wasn't run, since a region of whole shells, with all the nearest neighbours of the atoms that change, would have over about 48 occupied orbitals, the limit that was set for these machines' memory.", "barrier_eV": null}], "structures": {"about": "r²SCAN's places in the smaller cell, in Å, of the atoms near the change, at the minimum and then at the saddle, where like atoms are paired by nearness. The saddle needn't lie beside the minimum, so the arrows needn't show a single hop, and an atom's periodic image may be nearer to the guest than the place that is shown.", "unit_cell_ang": [[5.389, 0.0, 0.0], [0.0, 5.389, 0.0], [0.0, 0.0, 5.389]], "supercell_ang": [[0.0, -10.778, 0.0], [-10.778, 0.0, 0.0], [0.0, 0.0, -10.778]], "atoms": ["Cu 0.00 0.00 0.00 → 1.34 -1.34 -1.18", "S 1.36 -1.36 1.36 → 1.34 -1.34 1.32", "S -1.36 -1.35 -1.36 → -1.33 -1.35 -1.34", "S 1.36 1.37 -1.36 → 1.35 1.33 -1.34", "S -1.37 1.37 1.36 → -1.35 1.36 1.34", "Zn -0.01 -2.78 0.00 → -0.13 -2.82 0.11", "Zn 2.78 0.01 0.00 → 2.82 0.14 0.10", "Zn 2.70 -2.70 -2.70 → 2.75 -2.75 -2.78", "Zn 0.00 0.01 -2.78 → -0.06 0.07 -2.78", "S 1.35 -4.05 -1.36 → 1.34 -4.01 -1.34", "S 4.05 -1.35 -1.36 → 4.02 -1.33 -1.34", "Zn 0.00 0.01 2.78 → -0.02 0.02 2.69", "Zn -2.78 0.01 0.00 → -2.70 0.02 0.01", "Zn 0.00 2.78 0.00 → -0.01 2.70 0.01", "S 1.36 -1.35 -4.05 → 1.34 -1.34 -4.04"]}, "run_times": ["r²SCAN single point, in the DFT code, 2 runs (65 atoms): 12 to 20 s each on 16 vCPUs (AMD EPYC).", "HSE06 single point, in the DFT code, 2 runs (65 atoms): 70 to 71 s each on 16 vCPUs (AMD EPYC).", "RPA+ single point on r²SCAN's orbitals, in the DFT code, 2 runs (65 atoms): 959 to 986 s each on 32 vCPUs (AMD EPYC).", "RPA+ single point on HSE06's orbitals, in the DFT code, 2 runs (65 atoms): 1,204 to 1,244 s each on 32 vCPUs (AMD EPYC)."]}